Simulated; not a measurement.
{"formula": "Nb4Mo3Ru", "space_group": "Pmmm", "property": "surface energy and work function", "of": {"face": "(0 1 1)", "terminations": ["half a plane of NbRu, with NbMo at 1.02 Å beneath it as cut", "half a plane of NbRu, with NbMo at 1.02 Å beneath it as cut"]}, "method": {"name": "r²SCAN on a slab", "program": "dft", "known_error": "In our r²SCAN tests, work functions were 0.2 eV too low on average and up to 0.7 (37 faces of 16 crystals), and five elements' mean surface energies within 21% of measurement; compounds' are untested."}, "notes": ["The surface stress is rough: in our test on one face of a metal, it went from 0.8 to 1.9 N/m with the mesh and the thickness.", "The cut leaves half of one plane on each side, and a face that ends in a whole plane can have very different values.", "The cut breaks 24.6 Nb–Mo (2.77 to 2.81 Å), 12.3 Nb–Nb (3.20 to 3.22 Å), 12.3 Nb–Ru (2.77 Å), 6.2 Mo–Mo (3.24 Å) and 6.2 Mo–Ru (3.18 Å) bonds per nm², for the two new faces together.", "The slab's two sides end in the same planes, but their atoms may lie differently, so its energy and stress are their means, and any pair of numbers has one for each.", "The slab is bare and stoichiometric. A learned potential (PET-OMat) chose its cut and starting positions, from which r²SCAN relaxed it, with its middle held. A reconstruction may have been missed, and no other thickness was tried."], "values": {"mean_surface_energy_J_per_m2": 3.13, "work_function_eV": [3.83, 3.87], "mean_tensile_surface_stress_averaged_over_directions_N_per_m": 2.4, "outer_atoms_move_out_from_slab_middle_A": [{"Nb": -0.21, "Ru": -0.25}, {"Nb": -0.13, "Ru": -0.32}]}, "structure": {"cell": {"a": 3.199, "b": 4.533, "c": 9.083}, "sites": [["Nb", "1a", 0, 0, 0], ["Nb", "1c", 0, 0, 0.5], ["Nb", "2r", 0, 0.5, 0.2515], ["Mo", "1f", 0.5, 0.5, 0], ["Mo", "2s", 0.5, 0, 0.2542], ["Ru", "1h", 0.5, 0.5, 0.5]], "relaxed_in": "r²SCAN", "starting_structure": "a calculated one from the Alexandria database", "slab": {"atoms": 48, "thickness_A": 12.2, "surface_cell": {"a": 3.2, "b": 20.3, "gamma": 90.0}}}, "ground_state": {"method": "r²SCAN", "program": "dft", "energy_above_hull_meV_per_atom": 3, "magnetic_order": "none"}, "notes_on_the_results": {"notes": ["Another cut of this face gives 3.07 J/m², as the mean of its two sides.", "Another cut of this face gives 3.15 J/m²."]}, "run_times": {"this_property": ["The learned potential PET-OMat, first guess at the structure, which DFT may not use (8 atoms): 9 s on 4 vCPUs (AMD EPYC).", "The learned potential PET-OMat, screening and relaxations of candidate slabs, 3 runs (at most 112 atoms): from 21 s (1 face) to 2.0 min (12 faces) on 16 vCPUs, summing to 2.9 min.", "r²SCAN relaxation in a fixed cell, 5 runs (cell with vacuum): from 30 s (16 atoms, 96 k-points, 4 steps) to 4.9 min (48 atoms, 24 k-points, 5 steps) on 16 vCPUs (Intel Xeon), summing to 11 min.", "r²SCAN single point, 10 runs: from 15 s (8 atoms, 1,530 k-points) to 2.7 min (48 atoms, 54 k-points, cell with vacuum) on 16 vCPUs, summing to 10 min.", "Together these used 6.5 vCPU-hours.", "These runs were for 5 cuts of its faces together."]}}